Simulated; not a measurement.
{"film": "amorphous In–Ga–Zn oxide (In:Ga:Zn = 3:2:1)", "defect": "one added H", "method": "Plane-wave PAW DFT in VASP 6.6.1, with the potentials In_d, Ga_d_GW, Zn, O and H, at 450 eV, in a periodic amorphous cell of about 72 metal atoms, made self-consistent at the one k-point (¼, ¼, ¼). Each run begins with a rough one in PBEsol, which in a charged cell gives a BRMIX warning, as it starts from neutral atoms. Every run is a single point at a structure that r²SCAN relaxed in our DFT code, in a cell that a learned potential had quenched. A defect's structure is a minimum from a search about one site. It needn't be the lowest there, nor its charge the stable one. The cell has one defect for about 100 O, and a uniform background cancels any charge. Its O are matched to the perfect film's by the least movement, which also names any vacant site, and a distance from the defect is from the nearest of that site and its H. r²SCAN and LAK are meta-GGAs, and HSE06 is a screened hybrid. A shift is a core electron's binding energy, as XPS sees it, less its element's mean in the perfect cell. An initial-state shift has no hole, and is that of the depth of r²SCAN's 1s level, for the metals too. A shift with the hole comes from the cost in total energy of taking an electron from one atom's O 1s, In 3d, Ga 2p or Zn 2p shell and out of the cell, while the valence electrons relax, without spin, and the atoms and the other core electrons are held. That cost less the 1s level's depth is set against its mean over eight O, or two atoms of that metal, drawn at random from the perfect cell, and the difference is added to the initial-state shift. A defect's cell is aligned with the perfect one on the levels of the half of the atoms that lie furthest from the defect. The atoms described are any hydroxyl's O, the nearest metal to any H on metal and, where electrons are trapped, the nearby metal or pair of metals whose spheres gain most s electrons in r²SCAN. Beside an H, those must also match the metals that hold the electrons in our DFT code. If that leaves no O or no metal, the most changed one is added, which is that within 4 Å whose 1s level the defect moves most, up or down. In, Ga and Zn count as bonded to O within 2.65, 2.35 and 2.5 Å, and to H within 2.45, 2.2 and 2.25, and H to O within 1.3.", "film's_making": "The film is modelled by 8 cubic, periodic and stoichiometric cells of 174 atoms, with no surface and no hydrogen of their own. A learned potential cooled each from a melt, at 10 K/ps from 1,900 to 700 K, at no pressure. r²SCAN relaxed the cells to zero pressure, though a cube keeps a shear stress of about 1 GPa, and aged them: it put a vacancy (neutral, and +2) or a proton at each O, or a hydride beside each metal atom, relaxed, undid that and relaxed again, and kept any form that was over 0.04 eV lower with no O–O or metal–metal bond. A wider search can still find lower ones. A sputtered or ALD film isn't made so, and its structure may differ.", "known_errors": "An initial-state shift can have the wrong sign beside a defect: in our first 450 or so defects, r²SCAN's hole added 0.4 to 1.0 eV at a hydroxyl, and took 0.3 to 1.0 eV from a metal with trapped electrons, 0.2 ± 0.1 from a hydride's metal and 0.1 ± 0.2 from an O beside a vacancy. Beside a charged defect that was alone, with no free carriers, the shifts would be roughly 0.2 eV higher for each positive charge and lower for each negative one, which can be 100% of them, and that isn't added. The few drawn atoms leave the zero of the shifts with a hole unsure by about 0.04 eV, or 8% of a shift of 0.5 eV. In five defects' cells, a cutoff of 600 eV or four k-points moved r²SCAN's shifts by at most 0.01 eV, or 2% of their mean size. Between gases, such shifts were within about 5% of those of PySCF with all electrons, though each metal had only two or three gases. No larger cell was tried, and no second code has repeated a film.", "lab_check": "Against hydroxyls' measured O 1s shifts in eight crystalline hydroxides and oxyhydroxides, r²SCAN's were 14% (0.16 eV) off on average, mostly too small, which passes our bar of 25%. LAK's and HSE06's were 12% off. In amorphous InGaZnO₄, ZnGa₂O₄ and ZnAl₂O₄, seven separations of O 1s from a metal's line, less the same in that metal's own oxide, were 92% (0.23 eV) off in r²SCAN, which misses that bar, though the sources themselves scatter by 0.1 to 0.3 eV. The shifts of metal–metal bonds in GaSe and InSe had the right sign and were 33% too small, but are too few for a test. No shift at a vacancy or a hydride was checked.", "series": "XPS shifts: added H atoms in amorphous In–Ga–Zn oxide (In:Ga:Zn = 3:2:1)", "cell": {"name": "cell 7, site 76", "atoms_with_no_defect": "In36 Ga24 Zn12 O102", "side_Å": 13.07, "film's_density_g/cm³": 6.15}, "charge": "−1", "hydrogen_is": "H on metal", "atoms_within_4_Å_of_the_defect_or_described_below,_by_their_numbers_in_this_cell,_xyz_in_Å": "H 174: 0.00 0.00 0.00; In 31: 1.29 -0.59 1.04; In 14: -2.13 0.59 -0.31; O 76: -1.65 1.07 1.66; O 99: -1.66 -0.92 -1.76; O 172: 2.41 -0.89 -0.98; Ga 40: 2.71 0.98 -0.92; O 107: 2.77 1.06 0.97; O 84: -1.38 2.72 -0.86; O 82: 1.22 0.33 2.96; O 132: 1.18 -2.57 1.67; O 168: 1.73 1.87 -2.14; O 133: -1.87 -2.36 1.53; Zn 63: 1.68 -2.62 -1.76; O 94: 0.69 3.28 1.36; In 34: -1.39 3.18 1.42; O 148: -3.67 -0.86 0.20; In 4: -2.57 -2.74 -0.42; In 9: 0.31 3.35 -1.84; Ga 37: -0.50 -2.86 2.59; In 25: 1.93 2.27 2.63", "about_this_form": ["This form came from a search for H on metal, which usually isn't the lowest at this charge: in r²SCAN a hydroxyl beside a metal–metal bond is often lower.", "The film doesn't go back once this defect is undone, so its changes include a lasting rearrangement."], "atoms": [{"line": "O 1s of atom 76", "is": "the most changed O within 4 Å", "neighbours_(and_how_many_O_each_metal_has)": "In at 2.09 Å (5 O), In at 2.10 Å (5 O), In at 2.14 Å (6 O)", "from_the_defect_Å": 2.57, "in_the_perfect_film": "In at 2.08 Å (6 O), In at 2.13 Å (5 O), In at 2.27 Å (6 O)", "moved_from_there_Å": 0.83, "initial-state_shift_in_r²SCAN_eV": -0.6, "of_which_the_change_from_the_perfect_film_eV": -0.56, "shift_with_the_hole_eV": {"r²SCAN": -0.77, "LAK": -0.79, "HSE06": -0.77}}, {"line": "In 3d of atom 31", "is": "the nearest metal to an H on metal", "neighbours": "O at 2.08, 2.14, 2.22 and 2.33 Å; H at 1.76 Å; nearest metal Ga at 2.88 Å", "from_the_defect_Å": 1.76, "in_the_perfect_film": "O at 2.08, 2.10, 2.13, 2.14 and 2.37 Å; nearest metal Ga at 2.93 Å", "moved_from_there_Å": 0.59, "initial-state_shift_in_r²SCAN_eV": 0.49, "of_which_the_change_from_the_perfect_film_eV": 0.24, "shift_with_the_hole_eV": {"r²SCAN": 0.37, "LAK": 0.35, "HSE06": 0.37}}], "other_atoms_within_4_Å": {"columns": "the atom (and its neighbours), its distance from the defect in Å, its initial-state shift in r²SCAN, and the change in that from the perfect film, in eV", "rows": ["In 14 (5 O and 1 H, was 6 O) 2.23 0.07 0.23", "O 99 (In2Ga) 2.59 0.06 0.02", "O 172 (InGa2Zn, was InGaZn) 2.75 0.13 0.23", "Ga 40 (4 O) 3.02 0.49 0.29", "O 107 (In3Ga) 3.12 0.54 0.27", "O 84 (In4) 3.17 0.29 0.01", "O 82 (In2Ga) 3.22 0.04 0.06", "O 132 (In2Ga2) 3.29 0.53 0.24", "O 168 (InGaZn) 3.33 0.70 0.23", "O 133 (In2Ga) 3.38 0.04 -0.04", "Zn 63 (4 O) 3.57 -0.15 0.24", "O 94 (In2Zn) 3.62 -0.20 0.02", "In 34 (6 O) 3.75 -0.82 -0.36", "O 148 (In4) 3.77 -0.17 0.04", "In 4 (6 O) 3.78 0.40 0.01", "In 9 (4 O) 3.84 0.21 0.06", "Ga 37 (4 O) 3.89 0.20 0.03", "In 25 (5 O) 3.98 0.04 0.09"]}, "initial-state_shifts_in_r²SCAN_of_the_cell's_102_O": {"mean_change_from_the_perfect_film_of_the_11_within_4_Å_eV": 0.05, "greatest_eV": {"here": 0.7, "at_the_same_sites_in_the_perfect_film": 0.69}, "number_over_+0.8_eV": {"here": 0, "at_the_same_sites_in_the_perfect_film": 0}}, "rough_addition_to_the_shifts_beside_the_defect_if_it_were_alone,_with_no_background_or_free_carriers,_as_a_point_charge_in_the_film's_calculated_static_permittivity_eV": -0.18, "mean_seconds_for_one_hole_on_16_vCPUs,_with_the_last_two_starting_from_r²SCAN's_orbitals": {"the start in PBEsol": 260, "r²SCAN": 426, "LAK": 504, "HSE06": 2954}, "run_times": ["r²SCAN ground state, with core levels and field gradients, in VASP, 2 runs (174 to 175 atoms): 1,096 to 1,101 s each on 16 vCPUs (AMD EPYC, Intel Xeon).", "single points with a core hole in r²SCAN, then LAK, then HSE06, in VASP, 2 runs (175 atoms): 3,850 to 4,442 s each on 16 vCPUs (Intel Xeon).", "LAK ground state, with core levels and field gradients, in VASP (175 atoms): 668 s on 16 vCPUs (Intel Xeon).", "HSE06 ground state, with core levels and field gradients, in VASP (175 atoms): 2,501 s on 16 vCPUs (Intel Xeon)."]}